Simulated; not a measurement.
{"formula": "Hf2Ge0.25Si0.75", "space_group": "I4/mcm", "property": "random alloy", "of": {"alloy": "Hf2Ge1-xSix", "x": 0.75}, "method": {"name": "r²SCAN on a special quasirandom cell of 60 atoms, at 0 K and without the entropy of mixing", "program": "The DFT code, and icet 4.0 for the arrangement", "known_error": "We have no test on such alloys, and in our tests on eight alloys of two metals, the mixing energy missed the measured or fitted one by 17 meV per atom on average, and by 48 in Cu–Au."}, "notes": ["Neither end member was found to have moments, and the cell was calculated without spin.", "The distances are means over each shared site's 10 nearest atoms.", "The formation energy is relative to hcp Hf, diamond Ge and diamond Si."], "structure": {"cell": {"a": 6.571, "c": 5.196}, "sites": [["Hf", "8h", 0.1563, 0.6563, 0], [{"Ge": 0.25, "Si": 0.75}, "4a", 0, 0, 0.25]], "relaxed_in": "r²SCAN", "starting_structure": "one between the relaxed Hf2Ge and Hf2Si, both begun in the structure of Hf2Ge, which is a calculated one from the Materials Project"}, "values": {"mixing_energy_meV_per_atom": 0.7, "interaction_parameter_eV_per_shared_site": 0.01, "formation_energy_eV_per_atom": -0.771, "density_g_per_cm3": 11.73, "volume_Å3_per_atom": 18.7, "volume_above_vegards_law_percent": 0.0, "mean_nearest_neighbour_distances_Å": {"Hf–Ge": 2.81, "Hf–Si": 2.8, "Ge–Ge": 2.67, "Ge–Si": 2.62, "Si–Si": 2.58}}, "ground_state": {"method": "r²SCAN", "program": "dft", "energy_above_hull_meV_per_atom": 1}, "notes_on_the_results": {"notes": ["The mixing energy takes the end members on the cell's own k-points, and would be 0.0 meV per atom with them on their usual meshes. In our tests on small cells of metals, the k-points left errors of up to 4 meV per atom in the mixing energy.", "The structure is the supercell's average, in Hf2Ge's symmetry, and the atoms lie up to 0.04 Å from its sites. A learned potential took the relaxation's first steps, and DFT finished it."]}, "run_times": {"this_property": ["r²SCAN single point, 5 runs (6 atoms): from 4 s (96 k-points, spin-polarised) to 35 s (768 k-points) on 4 vCPUs, summing to 60 s.", "r²SCAN relaxation (6 atoms, 7×7×7 k-mesh, 5 steps): 7 s on 4 vCPUs (Intel Xeon 6975P-C).", "r²SCAN relaxation (6 atoms, 768 k-points, 4 steps): 7 s on 16 vCPUs (AMD EPYC).", "r²SCAN single point with band energies (6 atoms, 360 k-points, bands at 216 k-points): 22 s on 4 vCPUs (Intel Xeon Platinum 8259CL).", "r²SCAN single point with density of states (6 atoms, 6×6×6 k-mesh, 12×12×12 k-mesh for the density of states): 20 s on 4 vCPUs (Intel Xeon Platinum 8488C).", "r²SCAN+SOC single point with density of states (6 atoms, 6×6×6 k-mesh, 12×12×12 k-mesh for the density of states): 34 s on 4 vCPUs (AMD EPYC).", "The learned potential PET-MAD, first guess at the structure, which DFT may not use (6 atoms): 13 s on 4 vCPUs (AMD EPYC).", "r²SCAN single point, 7 runs (6 atoms): from 8 s (7×7×7 k-mesh, light settings) to 77 s (1,000 k-points) on 4 vCPUs, summing to 3.0 min.", "r²SCAN single point (60 atoms, 100 k-points): 11 min on 16 vCPUs (Intel Xeon).", "r²SCAN relaxation (6 atoms, 7×7×7 k-mesh, 5 steps): 16 s on 4 vCPUs (Intel Xeon).", "r²SCAN relaxation (60 atoms, 48 k-points, 4 steps): 5.3 min on 16 vCPUs (Intel Xeon).", "r²SCAN single point with band energies (6 atoms, 8×8×8 k-mesh, bands at 216 k-points): 27 s on 4 vCPUs (Intel Xeon).", "The learned potential PET-MAD, relaxations of the shaken end members, with the choice of their supercell, 2 runs: 23 s (60 atoms) and 27 s (96 atoms) on 4 vCPUs (AMD EPYC).", "HSE06 single point with band energies, 2 runs (6 atoms, bands at 7 k-points): 24 s (5×5×5 k-mesh) and 34 s (6×6×6 k-mesh) on 16 vCPUs (Intel Xeon).", "icet and the learned potential PET-MAD, search for a special quasirandom structure, and its relaxation to start DFT from (60 atoms): 21 s on 4 vCPUs (AMD EPYC).", "Together these used 5.1 vCPU-hours.", "Of these, the runs added for a random alloy's supercell (methods run: r²SCAN, a learned potential, HSE06) used 5.1 vCPU-hours.", "A calculation may also rest on runs that weren't added for it.", "Its runs, timed or not, include those on its pure end members."]}}